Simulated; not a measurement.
{"formula": "BiMnO(PO4)", "space_group": "P-1", "property": "band gap", "method": {"name": "HSE06, without phonons or spin–orbit coupling, but for the values that name the coupling", "program": "dft", "known_error": "In our tests on 44 magnetic insulators of 3d metals, HSE06 missed the measured gap, mostly an edge of absorption, by 0.7 eV on average, and was usually too wide."}, "notes": ["Whether the gap is direct is judged in the zone of the magnetic cell, which is twice as large as the crystal's primitive cell and folds its bands.", "Excitations within a partly filled d shell can absorb light far below this gap.", "That is with the moments along c, and is only an estimate, since a magnet's band edges may be other states in the two methods.", "The remaining notes are on the crystal's structure and ground state.", "r²SCAN+U can choose the wrong magnetic order, or give one to a crystal that really has none."], "structure": {"cell": {"a": 5.322, "b": 6.748, "c": 6.792, "alpha": 110.26, "beta": 107.37, "gamma": 97.79}, "sites": [["Bi", "2i", 0.105, 0.2695, 0.047], ["Mn", "2i", 0.3298, 0.8718, 0.7085], ["P", "2i", 0.3349, 0.3247, 0.6212], ["O", "2i", 0.1063, 0.2815, 0.395], ["O", "2i", 0.2207, 0.176, 0.7219], ["O", "2i", 0.2626, 0.9998, 0.0451], ["O", "2i", 0.4057, 0.7285, 0.4106], ["O", "2i", 0.4048, 0.5695, 0.7833]], "relaxed_in": "r²SCAN+U (U = 1.7 eV on Mn)", "starting_structure": "a calculated one from the Open Quantum Materials Database"}, "values": {"band_gap_eV": 4.09, "gap_type": "indirect", "least_direct_gap_eV": 4.18, "band_gap_with_spin_orbit_eV": 3.72, "sizes_of_the_largest_moments_within_atomic_spheres_μB": {"Mn": 4.22}}, "ground_state": {"method": "r²SCAN+U", "program": "dft", "energy_above_hull_meV_per_atom": 0, "band_gap_eV": 3.23, "band_gap_with_spin_orbit_eV": 2.86, "magnetic_order": "antiferromagnetic"}, "notes_on_the_results": {"notes": ["The gap with spin–orbit coupling is HSE06's, less the 0.37 eV that the coupling takes from the gap in r²SCAN+U on this structure."]}, "run_times": {"this_property": ["HSE06 single point with band energies (32 atoms, 16 k-points, bands at 6 k-points, spin-polarised): 74 s on 16 vCPUs (AMD EPYC)."]}}